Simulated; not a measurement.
{"formula": "Cd2MnBr6", "space_group": "P-31m", "property": "magnetic ground state among collinear orders", "method": {"name": "r²SCAN+U+rVV10 (U = 1.7 eV on Mn)", "program": "dft", "known_error": "On oxides and halides with a U in our tests, it told rightly whether a magnet has a net moment or is an antiferromagnet in 158 of 184, missed measured ordered moments by 0.3 μB on average, and gave an order to 10 of 11 that really have none. Its competing phases and elements may have used any of our builds. Put on one zero, their energies agreed within 0.13 meV per atom in nine of ten, but about one magnetic run in fifty ended in another state."}, "notes": ["The moments are spins alone, and a site's is that within a sphere whose radius is about 0.4 of its atom's shortest bond.", "In our tests on five chlorides and bromides, the gap in r²SCAN with a U was up to 1.5 eV too narrow."], "caution": "Some of these results are doubtful; see the notes after them.", "structure": {"cell": {"a": 6.827, "c": 6.275}, "sites": [["Cd", "2c", "1/3", "2/3", 0], ["Mn", "1a", 0, 0, 0], ["Br", "6k", 0.3251, 0, 0.2471]], "relaxed_in": "r²SCAN+U+rVV10 (U = 1.7 eV on Mn)", "starting_structure": "a calculated one, made by putting other elements into a structure from the Materials Project or the Crystallography Open Database and relaxing it with the learned potential PET-OMat"}, "values": {"magnetic_order": "antiferromagnetic", "kind_of_order_is_decided_in_this_method": true, "net_moment_μB_per_formula_unit": 0.0, "site_moments_μB": {"Mn": [4.57, -4.57]}, "list_of_orders": [{"order": "the ground state's order (spins opposed in none of the Mn–Mn pairs at 6.27 Å and 2/3 at 6.83 Å)", "energy_meV_per_magnetic_atom": -0.6}, {"order": "spins opposed in all of the Mn–Mn pairs at 6.27 Å and 2/3 at 6.83 Å", "energy_meV_per_magnetic_atom": -0.5}, {"order": "spins opposed in all of the Mn–Mn pairs at 6.27 Å and none at 6.83 Å", "energy_meV_per_magnetic_atom": -0.5}, {"order": "parallel spins", "energy_meV_per_magnetic_atom": 0}]}, "ground_state": {"method": "r²SCAN+U+rVV10", "program": "dft", "energy_above_hull_meV_per_atom": 3}, "notes_on_the_results": {"notes": ["By their coarse meshes of k-points, the list's energies can be several meV off.", "The lowest orders that were compared lie within 1 meV per magnetic atom of each other, so in this method the crystal would order only below about 10 K, if at all, unless other pairs of spins couple more strongly.", "Spins are parallel out to 6.27 Å, and opposed in 2/3 of the Mn–Mn pairs at 6.83 Å and in 2/3 at 9.27 Å. The spins form alternating (100) layers, 5.9 Å apart. With its spins parallel, the net moment is 5.00 μB per formula unit, which counts the spin outside the spheres too.", "This is the lowest state found from eight collinear starts. The list's distances and energies, per Mn, are from rougher runs with fewer k-points, on the structure relaxed from parallel spins. With the full k-points, and relaxed only where that promised a gain, this state lies 0.6 meV per Mn below parallel spins. Relaxing this order promised next to no gain, so its structure is the one to which the parallel start relaxed."]}}